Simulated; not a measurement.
{"formula": "ZrPd2Pt", "space_group": "Cmcm", "property": "Bader charges", "method": {"name": "r²SCAN, with Bader's analysis of the density", "program": "our DFT code", "known_error": "In our tests on over 100 crystals, our DFT code's and VASP's mean charges of an element differed by 0.01 e in the median, and by about 0.3 e at most, in perchlorates, where our DFT code's match a calculation with all the electrons."}, "notes": ["A Bader charge is not an oxidation state: in a salt it's usually smaller, and in an alloy it also counts how the atoms share the space.", "Our own script averages the atoms' charges, and gives any maximum of the density on a bond between two like atoms of a non-metal or metalloid to those atoms.", "Electrons between the atoms, as in an electride, count as an atom's unless the density has a maximum there.", "The values leave out spin–orbit coupling."], "values": {"mean_charges_e": {"Zr": 1.87, "Pd": -0.46, "Pt": -0.94}, "mean_basin_volumes_Å3": {"Zr": 12.2, "Pd": 16.4, "Pt": 19.4}}, "structure": {"cell": {"a": 5.636, "b": 9.832, "c": 4.652}, "sites": [["Zr", "4c", 0, 0.1699, 0.25], ["Pd", "8g", 0.2471, 0.4202, 0.25], ["Pt", "4c", 0, 0.6661, 0.25]], "relaxed_in": "r²SCAN", "starting_structure": "a calculated one from the Alexandria database"}, "ground_state": {"method": "r²SCAN", "program": "our DFT code", "energy_above_hull_meV_per_atom": 0, "magnetic_order": "none"}, "run_times": {"this_property": ["Our DFT code, r²SCAN single point with Bader charges (8 atoms, 720 k-points): 43 s on 4 vCPUs (Intel Xeon)."]}}